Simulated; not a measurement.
{"formula": "C9H9Br2CuN2", "space_group": "C2/m", "property": "spin–orbit splittings at the band edges", "method": {"name": "r²SCAN with spin–orbit coupling", "program": "dft", "known_error": "In our tests on 11 semiconductors with no atom heavier than tellurium, r²SCAN's split-off energies were typically 5% under the measured ones (in Carrier and Wei, arXiv:cond-mat/0403409), while its gaps are usually too narrow, and its spin splittings have had only one test against measurement (Sakano et al., arXiv:1205.3005)."}, "notes": ["The bands, and so the gap, were made self-consistent with spin–orbit coupling, with no atom moved.", "The crystal has an inversion, which with time reversal keeps every level twofold, so no band's spins are split.", "Coordinates of k are in the reciprocal axes of the conventional cell.", "The remaining notes are on the crystal's structure and ground state.", "r²SCAN binds monovalent Cu in halides too weakly against divalent Cu and the metal, by 0.3 to 0.5 eV for each Cu atom in our tests against measurement. So it makes the real CuCl, CuBr and CuI unstable, and halides with less Cu too stable.", "r²SCAN+rVV10 puts Cu's and Ag's filled d levels too high, so such a compound's gap is typically 0.6 to 1.1 eV too narrow, and can close."], "structure": {"cell": {"a": 15.306, "b": 6.165, "c": 10.927, "beta": 97.45}, "sites": [["N", "4i", 0.1091, 0, 0.5449], ["N", "4i", 0.2101, 0, 0.775], ["H", "4i", 0.0015, 0, 0.6405], ["H", "4i", 0.0926, 0, 0.8491], ["H", "4i", 0.1973, 0, 0.3585], ["H", "4i", 0.2167, 0, 0.9664], ["H", "4i", 0.3612, 0, 0.3711], ["H", "4i", 0.386, 0, 0.7662], ["H", "4i", 0.4531, 0, 0.5765], ["H", "8j", 0.1965, 0.3558, 0.0934], ["Cu", "4g", 0, 0.288, 0], ["C", "4i", 0.0729, 0, 0.6476], ["C", "4i", 0.1228, 0, 0.7649], ["C", "4i", 0.1984, 0, 0.5546], ["C", "4i", 0.2394, 0, 0.4465], ["C", "4i", 0.2523, 0, 0.671], ["C", "4i", 0.2618, 0, 0.8973], ["C", "4i", 0.3297, 0, 0.4547], ["C", "4i", 0.3443, 0, 0.6783], ["C", "4i", 0.3818, 0, 0.5704], ["Br", "4i", 0.0921, 0, 0.121], ["Br", "4i", 0.4252, 0, 0.1441]], "relaxed_in": "r²SCAN+rVV10", "starting_structure": "a measured one from the Crystallography Open Database"}, "values": {"r²SCAN_gap_without_the_coupling_eV": 0.33, "r²SCAN_gap_with_the_coupling_eV": 0.32, "valence_top_at": "near k = (0.06, 0.44, 0.42)", "conduction_bottom_at": "near k = (0.36, 0.02, 0.14)", "valence_spin_splitting_meV": 0, "valence_spin_splitting_coefficient_α_eV_Å": 0, "conduction_spin_splitting_meV": 0, "conduction_spin_splitting_coefficient_α_eV_Å": 0}, "ground_state": {"method": "r²SCAN+rVV10", "program": "dft", "energy_above_hull_meV_per_atom": 247, "magnetic_order": "none"}, "notes_on_the_results": {"notes": ["Without the coupling, neither edge is a threefold level that lies clear of the other bands, so no split-off energy is given."]}, "run_times": {"this_property": ["r²SCAN single point, 2 runs (46 atoms): 7 s (24 k-points) and 12 s (72 k-points) on 16 vCPUs (AMD EPYC).", "r²SCAN single point with band energies, 3 runs (46 atoms, 50 k-points): from 11 s (bands at 34 k-points) to 25 s (bands at 101 k-points) on 16 vCPUs (AMD EPYC), summing to 52 s.", "r²SCAN+SOC single point with band energies (46 atoms, 30 k-points, with a search for the band edges over many further k-points): 27 s on 16 vCPUs (AMD EPYC).", "Together these used 26 vCPU-minutes."]}}